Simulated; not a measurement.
{"formula": "LiLaNiSn", "space_group": "F-43m", "property": "Bader charges", "method": {"name": "r²SCAN, with Bader's analysis of the density", "program": "our DFT code", "known_error": "In our tests on over 100 crystals, our DFT code's and VASP's mean charges of an element differed by 0.01 e in the median, and by about 0.3 e at most, in perchlorates, where our DFT code's match a calculation with all the electrons."}, "notes": ["A Bader charge is not an oxidation state: in a salt it's usually smaller, and in an alloy it also counts how the atoms share the space.", "Our own script averages the atoms' charges, and gives any maximum of the density on a bond between two like atoms of a non-metal or metalloid to those atoms.", "The values leave out spin–orbit coupling.", "The remaining notes are on the crystal's structure and ground state.", "In an intermetallic compound, boride, carbide or silicide of a transition metal, the gap in r²SCAN can be too wide as well as too narrow."], "structure": {"cell": {"a": 6.779}, "sites": [["Li", "4a", 0, 0, 0], ["La", "4c", 0.25, 0.25, 0.25], ["Ni", "4b", 0.5, 0.5, 0.5], ["Sn", "4d", 0.75, 0.75, 0.75]], "relaxed_in": "r²SCAN", "starting_structure": "a calculated one from the Open Quantum Materials Database"}, "values": {"mean_charges_e": {"Li": 0.84, "La": 1.15, "Ni": -0.83, "Sn": -1.17}, "mean_basin_volumes_Å3": {"Li": 3.6, "La": 22.8, "Ni": 19.5, "Sn": 32.0}}, "ground_state": {"method": "r²SCAN", "program": "our DFT code", "energy_above_hull_meV_per_atom": 74, "magnetic_order": "none"}, "run_times": {"this_property": ["Our DFT code, r²SCAN single point with Bader charges (4 atoms, 8×8×8 k-mesh): 12 s on 4 vCPUs (Intel Xeon)."]}}